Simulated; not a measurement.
{"formula": "Ca2LaNbO6", "space_group": "R3", "property": "point defect", "of": {"defect": "Ti on Nb's site"}, "method": {"name": "r²SCAN supercell at one k-point, searched from several starting structures in PBEsol, relaxed in VASP, given its energies by single points in our DFT code, corrected for its size, and set against HSE06's band edges", "program": "VASP 6.6.1 for the supercells' structures, with our DFT code for their energies, our DFT code for the band edges and the permittivity, and pydefect 0.10.1 for the correction", "known_error": "Twenty-four acceptors' levels were 0.26 eV from measured ones on average, and mostly too deep, and localised holes were up to 0.8 eV too deep; formation energies were 0.5 eV off for Schottky and Frenkel pairs, nearly all in halides, and a like calculation of neutral oxygen vacancies was 0.8 eV off. All those tests but the oxygen vacancies' had VASP's energies for the supercells, and not our DFT code's. The cells weren't relaxed again in our DFT code, which would usually change the energies only slightly. A capture's relaxation and emission peak are more sensitive to that."}, "notes": ["Where Ti has a partly filled d or f shell, its levels are less sure, since r²SCAN misplaces such a shell.", "Its structure at a charge of +1 isn't described here, and may differ by bonds that are broken or made. Only the nearest neighbours are listed, so longer bonds may be left out. In such a compound of Nb, HSE06's gap may be too wide as well as too narrow, and the levels' depths err with it. The edges' error also passes into the formation energies of charged states, and of those with a shallow or localised carrier.", "The remaining notes are on the crystal's structure and ground state.", "The crystal lies 60 meV per atom above another structure of this formula, one built by analogy with a form of Ca₂NdNbO₆, in space group Pc.", "In a wide-gap oxide of Ti, V, Nb, Ta, Mo or W, the gap in r²SCAN is typically 0 to 15% below the measured edge of absorption, by our tests."], "caution": "Some of these results are doubtful; see the notes after them.", "values": {"host_band_gap_eV": 5.32, "stable_charges": null, "transition_levels": [{"charges": "+2/+1", "above_valence_band_eV": null, "below_conduction_band_eV": null}, {"charges": "+1/0", "above_valence_band_eV": null, "below_conduction_band_eV": null}, {"charges": "0/-1", "above_valence_band_eV": 1.32, "below_conduction_band_eV": 4.01, "kind": "hole localised at the defect"}], "formation_energy_with_fermi_level_at_valence_band_top_eV": {"+2": 0.21, "+1": null, "0": 1.65, "-1": 2.96}, "formation_energy_with_fermi_level_in_mid_gap_eV": 0.3, "growth_for_these_energies": {"favours_the_defect": "most", "chemical_potentials_from_elements_at_0_K_eV": {"Ti": -8.63, "Nb": -8.7}, "in_equilibrium_with": ["the phases into which the crystal would decompose, in its place", "O₂ gas at 1000 K and 1 bar", "solid Ca₄Nb₂O₉ from the Materials Project", "solid Ca₂TiO₄ (structure by analogy)"]}, "unpaired_electrons": {"+2": 1, "+1": 0, "0": 1, "-1": 0}, "capture_of_a_carrier": {"charge_before": 0, "captures": "electron", "zero_phonon_line_eV": 4.01, "relaxation_energy_eV": 1.25, "mean_phonon_energy_meV": 60, "huang_rhys_factor": 20.9, "classical_barrier_to_nonradiative_capture_eV": 1.52, "emission_peak_if_radiative_eV": 2.76, "emission_width_at_300_K_eV": 0.71}}, "structure": {"cell": {"a": 5.771, "c": 14.967}, "sites": [["Ca", "3a", 0, 0, 0], ["Ca", "3a", 0, 0, 0.4956], ["La", "3a", 0, 0, 0.2241], ["Nb", "3a", 0, 0, 0.71], ["O", "9b", 0.0163, 0.3926, 0.4383], ["O", "9b", 0.066, 0.6712, 0.2839]], "relaxed_in": "r²SCAN", "starting_structure": "a calculated one from the Alexandria database"}, "ground_state": {"method": "r²SCAN", "program": "our DFT code", "energy_above_hull_meV_per_atom": 60, "magnetic_order": "none"}, "notes_on_the_results": {"notes": ["Charges from +3 to −1 were calculated, in a supercell of 60 atoms whose images lie 10.1 Å apart. There, at one mean-value k-point, away from Γ, VASP relaxed 16 defect structures with PBEsol, and then, with r²SCAN, the best at each charge that the defect held. A relaxation stops, often at its first step in the second functional, once it is predicted to gain under 4 meV more in the first or 8 meV in the second, and that gain is counted. One that runs out of steps may have up to 50 meV left. The size correction (after Kumagai and Oba) uses a static permittivity of 21.", "Aligned by the mean electrostatic potential, HSE06's valence-band top lies 0.71 eV below r²SCAN's, and its conduction-band bottom 0.42 eV above r²SCAN's, whose gap is 4.20 eV with the supercell's settings. Unless it is said below, a deep level stays put while those edges move, so its depth changes by that edge's shift.", "The formation energies and levels are from single points in our DFT code with r²SCAN, at the same k-point, on the structures that VASP relaxed: the perfect cell's and the defect's at charges of +3, +2, +1, 0 and −1, and also as the trapped hole distorts it. The elements' energies are our DFT code's too, as the chemical potentials are. The structures, the spins, the orbitals that decide which states count and the relaxation that follows a capture are VASP's. So are r²SCAN's own gap and band edges above, and the energy by which the perfect crystal traps a carrier, which therefore compares only roughly with the energies here.", "The charges' crossing (+2/−1) lies 0.92 eV above the valence-band top. At the level (0/−1) the hole is localised on a pair of O that were 2.73 Å apart. Its energy is taken from the orbital that it empties, in the distorted cell with that orbital filled, since r²SCAN would spread it out, and moves with the valence-band top from r²SCAN to HSE06.", "At a charge of −1, it has 6 O at 1.93 to 2.12 Å, where Nb had 6 O at 1.95 to 2.09 Å. At a charge of +2, with one unpaired electron and 82% of the atoms' spin on two O, it has 6 O at 1.82 to 2.21 Å, where Nb had 6 O at 1.95 to 2.09 Å, and lies 0.5 Å off the site, and one O atom has moved 1.0 Å off its site, and two O have formed a bond of 1.35 Å. At a charge of 0 the defect has the localised hole. It is shared by two O, which close from 2.73 to 2.35 Å and hold 48% and 36% of its orbital.", "These energies put the crystal 56 meV per atom above its competing phases of other formulas, so it is taken as level with them, which narrows the chemical potentials' range or fixes them.", "At a charge of 0 the defect can capture an electron from the conduction-band bottom, which frees 4.01 eV. The atoms then move, by 2.6 amu^½ Å in mass-weighted distance, and give 1.25 eV to phonons, so the emission peaks at 2.76 eV. Of that relaxation, 0.37 eV is the correction for the cell's size, mostly for the ions' polarisation beyond it. The motion and its forces are only those within the cell. By the forces that set off that motion, the phonons' mean energy is 60 meV, and so the Huang–Rhys factor is 21. That makes the band 0.64 eV wide at half its height in the cold, and 0.71 eV at 300 K. The two states' parabolas cross 1.5 eV up, which is the classical barrier to capture without light. Any error in HSE06's gap passes into these energies. Stiff modes rule the phonons' mean energy, so the Huang–Rhys factor is a lower bound. This isn't the light of a transition within Ti's own d or f shells, which wasn't calculated. The electron is taken from its band's edge, though by this method it first traps itself in this crystal, by 0.79 eV, which would lower the zero-phonon line by as much. In our tests in GaN, this method's emission peaks were 0.15 to 0.9 eV too low.", "The closed shell at a charge of +1 came out unstable beside a stable open one, from whose structure it wasn't started. So a lower form or spin of it may have been missed, and its energy and levels aren't settled. By this method a hole also traps itself in the perfect crystal, by 0.74 eV, so no more than the rest of its depth binds it to the defect.", "These numbers aren't settled, and are only for information. The charges that came out stable are +2, 0 and −1. With the Fermi level at the valence-band top, the formation energy came out at 1.12 eV at a charge of +1. Counted from the valence-band top, the runs put the level (+2/0) at 0.72 eV.", "O₂ is taken as no richer than at 1000 K and 1 bar, and all else is at 0 K. With the Fermi level less than 2.36 eV below the conduction-band bottom its energy is below zero, so it would form until it had pushed the Fermi level back. No growth is in equilibrium with so unstable a crystal. Its own atoms' chemical potentials are on average 0.06 eV higher than those that are used, and one element's may be many times that, which would shift the formation energies, but not the levels."]}, "run_times": {"this_property": ["Our DFT code, r²SCAN single point (10 atoms, 4×4×4 k-mesh): 8 s on 4 vCPUs (AMD EPYC).", "Our DFT code, HSE06 single point with band energies (10 atoms, 50 k-points, bands at 6 k-points): 46 s on 16 vCPUs (AMD EPYC).", "Our DFT code, r²SCAN single point with band energies (10 atoms, 5×5×5 k-mesh, bands at 4 k-points): 9 s on 4 vCPUs (AMD EPYC).", "Our DFT code, r²SCAN DFPT Γ-point phonons, permittivity and Born charges with their ground state (10 atoms, 4×4×4 k-mesh, further k-points of its own for the field's response): 19 s on 16 vCPUs (AMD EPYC).", "pydefect, finite-size charge corrections, 26 runs: 2 to 3 s each on 4 vCPUs, summing to 56 s.", "Our DFT code, r²SCAN single point, 7 runs (60 atoms, 1 k-point): from 16 s to 64 s (both of those: charged cell) on 4 vCPUs (Intel Xeon), summing to 3.7 min.", "Our DFT code, r²SCAN single point with band energies (10 atoms, 5×5×5 k-mesh, bands at 16 k-points): 29 s on 4 vCPUs (Intel Xeon).", "Its runs, timed or not, include those on the perfect crystal, and any on an element, but not those behind its hull of competing phases."]}}